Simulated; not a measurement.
{"formula": "PbS", "space_group": "Fm-3m", "property": "the electronic and static permittivities, Born charges and optical vibrations at Γ", "method": {"name": "the dielectric response, starting from the crystal as relaxed in revPBE+D3", "program": "our DFT code", "run_in": "revPBE+D3", "as_run": ["Our DFT code calculated the response to a field and the vibrations at Γ by perturbation theory in revPBE+D3, for the relaxed crystal."], "by_quantity": ["birefringence: revPBE+D3, of the electrons alone, at long wavelengths; in size", "refractive index: revPBE+D3, of the electrons alone, at long wavelengths"], "in_general": "Perturbation theory gives the electronic permittivity and, except in most magnets, the Born charges. Where it can't take the ground state's functional, another stands in. Harmonic vibrations give the ions' part. Against measurements, r²SCAN's electronic permittivity was typically 5% off (HSE06's 2%), at worst 31% high or 66% low, and the top frequency 3%. Across 120 crystals, r²SCAN's static permittivity was typically 4% off below 20, and 21% above. Our DFT code gives the electrons' response and force constants. A repeat uses VASP. Our own scripts take slopes where runs give only forces or Berry phases, impose symmetry and sum rules, find the modes, and apply Gonze and Lee's formulas."}, "notes": ["Our DFT code calculated the response to a field and the vibrations at Γ by perturbation theory in revPBE+D3, for the relaxed crystal."], "caution": "Some of these results are doubtful; see the notes after them.", "structure": {"cell": {"a": 5.916}, "sites": [["Pb", "4a", 0, 0, 0], ["S", "4b", 0.5, 0.5, 0.5]], "relaxed_in": "revPBE+D3", "starting_structure": "a measured one from the Crystallography Open Database"}, "values": {"electronic_permittivity": 16.63, "static_permittivity": 113.8, "refractive_index": 4.078, "birefringence": 0, "lowest_optical_vibration_at_Γ_in_cm⁻¹": 83, "highest_vibration_at_Γ_without_the_longitudinal_shift_in_cm⁻¹": 83, "highest_vibration_at_Γ_with_the_longitudinal_shift_in_cm⁻¹": 217}, "notes_on_the_results": {"notes": ["Electronic permittivity ε∞, with the ions held: 16.63. Well below the gap and above the vibrations, the mean gives a refractive index of 4.078. In revPBE+D3, whose gaps are usually too narrow, the least direct gap is only 0.40 eV, and spin–orbit coupling is left out, so the index and the figures that follow from it may be far off.", "Born charges in e, as means over directions: Pb +4.42, S −4.42.", "Static permittivity, with the ions free and the cell held: 114. The ions' part comes from the vibration at 83 cm⁻¹, whose kinetic energy is 87% S and 13% Pb.", "Optical vibrations at Γ, without the longitudinal shift, in cm⁻¹: 83* (×3). Those marked * are infrared-active. With the field that a long polar wave brings, the highest frequency in any direction is 217 cm⁻¹."], "on_the_method": {"caveats": ["In revPBE+D3, whose gaps are usually too narrow, the least direct gap is only 0.40 eV, and spin–orbit coupling is left out, so the index and the figures that follow from it may be far off."]}}, "run_times": {"this_calculation": ["Our DFT code, revPBE+D3 DFPT Γ-point phonons, permittivity and Born charges with their ground state (2 atoms, 9×9×9 k-mesh, 12×12×12 non-uniform k-mesh for the field's response in a reduced basis): 13 s on 4 vCPUs (Intel Xeon).", "Our DFT code, revPBE+D3 DFPT Γ-point phonons with their ground state (2 atoms, 14×14×14 k-mesh): 9 s on 4 vCPUs (Intel Xeon).", "Together these used 88 vCPU-seconds."]}}